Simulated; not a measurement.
{"formula": "Pd2PtTe4", "space_group": "C2/m", "property": "Bader charges", "method": {"name": "r²SCAN, with Bader's analysis of the density", "program": "our DFT code", "known_error": "In our tests on over 100 crystals, our DFT code's and VASP's mean charges of an element differed by 0.01 e in the median, and by about 0.3 e at most, in perchlorates, where our DFT code's match a calculation with all the electrons."}, "notes": ["A Bader charge is not an oxidation state: in a salt it's usually smaller, and in an alloy it also counts how the atoms share the space.", "Our own script averages the atoms' charges, and gives any maximum of the density on a bond between two like atoms of a non-metal or metalloid to those atoms.", "Electrons between the atoms, as in an electride, count as an atom's unless the density has a maximum there.", "The values leave out spin–orbit coupling."], "structure": {"cell": {"a": 13.118, "b": 4.201, "c": 6.971, "beta": 120.73}, "sites": [["Pd", "4i", 0.2644, 0, 0.2842], ["Pt", "2a", 0, 0, 0], ["Te", "4i", 0.113, 0, 0.4553], ["Te", "4i", 0.3643, 0, 0.0163]], "relaxed_in": "r²SCAN", "starting_structure": "a calculated one from the Alexandria database"}, "values": {"mean_charges_e": {"Pd": -0.11, "Pt": -0.41, "Te": 0.16}, "mean_basin_volumes_Å3": {"Pd": 18.3, "Pt": 20.5, "Te": 27.0}}, "ground_state": {"method": "r²SCAN", "program": "our DFT code", "energy_above_hull_meV_per_atom": 88, "magnetic_order": "none"}, "run_times": {"this_property": ["Our DFT code, r²SCAN single point with Bader charges (7 atoms, 560 k-points): 12 s on 16 vCPUs (AMD EPYC)."]}}